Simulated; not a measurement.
{"formula": "K2Ga2As3", "space_group": "P2_1/c", "property": "electric field gradients and quadrupole couplings", "method": {"name": "r²SCAN+rVV10", "program": "dft", "known_error": "In our tests on 74 crystals, 83 quadrupole couplings of various elements lay typically 10% from the measured ones, and within 25% four times in five, though small ones can be far off."}, "notes": ["The gradients are for atoms at rest. Vzz is the tensor's principal value of largest size. A coupling is the size of eQVzz/h, for the isotope's tabulated quadrupole moment Q (Stone, IAEA, INDC(NDS)-0833, 2021). A site's number counts its element's sites in the structure's order.", "The remaining notes are on the crystal's structure and ground state.", "The gap in r²SCAN+rVV10 is typically 20 to 30% too narrow, by our tests."], "caution": "Some of these results are doubtful; see the notes after them.", "values": {"sites": {"K1": {"Vzz_1e21_V_per_m2": -2.74, "asymmetry": 0.2, "isotope": "39K", "quadrupole_coupling_size_MHz": 3.99, "highest_NQR_line_MHz": 2.01}, "K2": {"Vzz_1e21_V_per_m2": -1.67, "asymmetry": 0.86, "isotope": "39K", "quadrupole_coupling_size_MHz": 2.44, "highest_NQR_line_MHz": 1.36}, "K3": {"Vzz_1e21_V_per_m2": -1.91, "asymmetry": 0.63, "isotope": "39K", "quadrupole_coupling_size_MHz": 2.79, "highest_NQR_line_MHz": 1.48}, "K4": {"Vzz_1e21_V_per_m2": 1.62, "asymmetry": 0.44, "isotope": "39K", "quadrupole_coupling_size_MHz": 2.35, "highest_NQR_line_MHz": 1.22}, "Ga1": {"Vzz_1e21_V_per_m2": 1.24, "asymmetry": 0.39, "isotope": "69Ga", "quadrupole_coupling_size_MHz": 5.11, "highest_NQR_line_MHz": 2.62}, "Ga2": {"Vzz_1e21_V_per_m2": 3.93, "asymmetry": 0.62, "isotope": "69Ga", "quadrupole_coupling_size_MHz": 16.3, "highest_NQR_line_MHz": 8.64}, "Ga3": {"Vzz_1e21_V_per_m2": -2.25, "asymmetry": 0.73, "isotope": "69Ga", "quadrupole_coupling_size_MHz": 9.29, "highest_NQR_line_MHz": 5.04}, "Ga4": {"Vzz_1e21_V_per_m2": 1.75, "asymmetry": 0.82, "isotope": "69Ga", "quadrupole_coupling_size_MHz": 7.26, "highest_NQR_line_MHz": 4.01}, "As1": {"Vzz_1e21_V_per_m2": -9.27, "asymmetry": 0.53, "Vzz_axis": "at 58° to its shortest bond (to Ga)", "isotope": "75As", "quadrupole_coupling_size_MHz": 69.7, "highest_NQR_line_MHz": 36.4}, "As2": {"Vzz_1e21_V_per_m2": -5.87, "asymmetry": 0.65, "Vzz_axis": "at 53° to its shortest bond (to Ga)", "isotope": "75As", "quadrupole_coupling_size_MHz": 44.1, "highest_NQR_line_MHz": 23.6}, "As3": {"Vzz_1e21_V_per_m2": 20.9, "asymmetry": 0.45, "Vzz_axis": "towards a neighbouring As", "isotope": "75As", "quadrupole_coupling_size_MHz": 157, "highest_NQR_line_MHz": 81.3}, "As4": {"Vzz_1e21_V_per_m2": 22.1, "asymmetry": 0.27, "Vzz_axis": "towards a neighbouring As", "isotope": "75As", "quadrupole_coupling_size_MHz": 166, "highest_NQR_line_MHz": 84.2}, "As5": {"Vzz_1e21_V_per_m2": -5.71, "asymmetry": 0.66, "Vzz_axis": "at 40° to its shortest bond (to Ga)", "isotope": "75As", "quadrupole_coupling_size_MHz": 42.9, "highest_NQR_line_MHz": 22.9}, "As6": {"Vzz_1e21_V_per_m2": -10.4, "asymmetry": 0.19, "Vzz_axis": "at 67° to its shortest bond (to Ga)", "isotope": "75As", "quadrupole_coupling_size_MHz": 78.3, "highest_NQR_line_MHz": 39.4}}}, "structure": {"cell": {"a": 13.758, "b": 6.71, "c": 15.531, "beta": 90.49}, "sites": [["K", "4e", 0.058, 0.0646, 0.0976], ["K", "4e", 0.1537, 0.5471, 0.0199], ["K", "4e", 0.3576, 0.0282, 0.0065], ["K", "4e", 0.4216, 0.535, 0.1069], ["Ga", "4e", 0.0916, 0.7466, 0.2596], ["Ga", "4e", 0.1853, 0.2271, 0.3263], ["Ga", "4e", 0.3167, 0.7406, 0.3201], ["Ga", "4e", 0.4088, 0.2132, 0.2689], ["As", "4e", 0.026, 0.0502, 0.3332], ["As", "4e", 0.1715, 0.5653, 0.3825], ["As", "4e", 0.2456, 0.6622, 0.677], ["As", "4e", 0.2552, 0.2067, 0.1805], ["As", "4e", 0.3353, 0.0554, 0.3982], ["As", "4e", 0.4691, 0.5412, 0.3225]], "relaxed_in": "r²SCAN+rVV10", "starting_structure": "a measured one from the Crystallography Open Database"}, "ground_state": {"method": "r²SCAN+rVV10", "program": "dft", "energy_above_hull_meV_per_atom": 0, "magnetic_order": "none"}, "notes_on_the_results": {"notes": ["By Löwdin's projections, As3's p orbital along the axis of Vzz holds 1.00 electrons, and the two across it 1.39 each on average; As4's p orbital along the axis of Vzz holds 1.00 electrons, and the two across it 1.39 each on average; As6's p orbital along the axis of Vzz holds 1.52 electrons, and the two across it 1.19 each on average. These counts move charge from anions to cations, so they compare only between sites with like neighbours, and to about 0.03 electron. In our tests such counts followed large changes of a gradient, but not always those of about 10%.", "Where the asymmetry is near 1, Vzz's sign and axis say little."]}, "run_times": {"this_property": ["r²SCAN+rVV10 single point with electric field gradients (56 atoms, 36 k-points): 1.9 min on 16 vCPUs (Intel Xeon).", "r²SCAN+rVV10 single point (56 atoms, 36 k-points): 2.6 min on 16 vCPUs (Intel Xeon).", "Together these used 72 vCPU-minutes."]}}